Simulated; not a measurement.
{"molecule": "TiHF2", "what": "The cross section and rate for the ionisation of difluorohydridotitanium by electrons, with its polarisability, in the gas", "formula": "HF2Ti", "about": "Each species is calculated as one molecule in vacuum, in its lowest form found. Molecules are chosen to fill series, and some have never been made.", "series": ["The ions of MHF2, in the gas", "The ions of TiF2X, in the gas", "The ions of TiHₙF2, in the gas", "The ions of TiH₃₋ₙFₙ, in the gas", "The ions of TiHFₙ, in the gas"], "method": {"structure": "The lowest form found of the neutral, a doublet, from starts that the learned potential OrbMol-v2 proposed. It was relaxed in ωB97X-D3(BJ), in PySCF.", "cross_section": "The binary-encounter-Bethe (BEB) model of Kim and Rudd (Phys. Rev. A 50, 3954), a formula with no fitted constant, on the binding and kinetic energies of Hartree–Fock orbitals from PySCF 2.15.1. Those are in def2-TZVP. The level with the largest share (60%) of the orbital that ωB97X-D3(BJ)'s ion lacks is moved to ωB97M-V's vertical ionisation energy, as is any that lies above that, and the others keep Hartree–Fock's energies, which are often too deep. The rates depend strongly on those levels, so they're rougher than the peak. It's the total over all the ions that a collision gives, but leaves out excitation followed by autoionisation. Orbitals of like energies are listed together. Atoms beyond Ne have that basis uncontracted, and SBKJC core potentials, after Huo and Kim (Chem. Phys. Lett. 319, 576). Ionisation from those cores is left out.", "on_G₀W₀'s_levels": "The same sum, on ωB97X-D3(BJ)'s orbitals in that basis, with their binding energies from PySCF's G₀W₀ (density-fitted, by analytic continuation), and with no level moved. Each estimates a band of the photoelectron spectrum, without spin–orbit coupling, though beyond about 20 eV a real band often breaks up into satellites. Levels that DFT puts deeper than 40 eV only keep DFT's energies, and are marked so. A level's make-up is Löwdin's, in the free atoms' orbitals. Each spin has levels of its own, which only roughly stand for the ion's multiplets.", "dipole_and_polarisability": "ωB97M-V without its VV10 term, in PySCF, with all electrons in x2c-TZVPPall and diffuse functions. The polarisability is the electronic part alone, from the dipole in small static fields."}, "checks_against_measurements": ["On 1 measured peak cross section of a transition metal's compound, BEB on Hartree–Fock's levels is off by 0.30 Å² (2.0%), but that is too few to judge. BEB on G₀W₀'s levels is off by 9.7%.", "The rates, and the cross sections away from the peak, aren't checked.", "On 23 measured first photoelectron bands of transition metals' compounds (mostly closed shells), G₀W₀ is off by a mean of 0.25 eV (2.6%) and at most 0.7 eV, which passes the limit of 5% that was set beforehand. Their deeper levels aren't checked.", "On 16 measured polarisabilities (of hydrides, halides, three metallocenes and OsO4), ωB97M-V is off by a mean of 0.31 Å³ (3.6%), which passes the limit of 6% that was set beforehand, as do its trends. It had no case like this one, so this counts as unchecked."], "vertical_ionisation_energy_eV": {"ωB97M-V": 9.46, "PBE0-D3(BJ)": 9.41, "r²SCAN-D4": 9.12, "B2GP-PLYP-D3(BJ)": 9.4, "CCSD(T)": 9.36}, "Hartree–Fock_orbitals_[binding_eV,kinetic_eV,electrons]": [[11.5, 30.3, 1], [12.0, 20.7, 1], [13.7, 95.5, 1, "moved to the ionisation energy"], [17.1, 82.0, 4], [17.4, 79.9, 4], [17.9, 85.5, 2], [18.5, 84.1, 2], [41.6, 107.4, 4], [50.6, 66.0, 2], [53.0, 65.6, 3], [53.8, 65.8, 1], [81.4, 37.2, 1], [83.3, 37.3, 1], [714.8, 1013.4, 4]], "BEB_cross_section_Å²": {"10 eV": 0.0178, "12 eV": 0.115, "15 eV": 0.521, "20 eV": 1.37, "30 eV": 3.06, "50 eV": 4.62, "70 eV": 5.26, "100 eV": 5.51, "200 eV": 4.94, "500 eV": 3.22, "1000 eV": 2.04}, "its_peak": {"eV": 104, "Å²": 5.51}, "BEB_rate_coefficient_for_Maxwellian_electrons_m³_per_s": {"kT = 2 eV": {"value": 8.3e-17, "with_the_methods'_highest_and_lowest_ionisation_energies": [8.3e-17, 9.3e-17]}, "kT = 3 eV": {"value": 7.2e-16, "with_the_methods'_highest_and_lowest_ionisation_energies": [7.2e-16, 7.7e-16]}, "kT = 5 eV": {"value": 5.2e-15, "with_the_methods'_highest_and_lowest_ionisation_energies": [5.2e-15, 5.3e-15]}, "kT = 10 eV": {"value": 3e-14, "with_the_methods'_highest_and_lowest_ionisation_energies": [3e-14, 3.1e-14]}}, "on_G₀W₀'s_levels": {"G₀W₀_levels_[binding_eV,kinetic_eV,electrons,make-up]": [[9.5, 83.5, 1, "67% Ti 3d"], [11.3, 25.8, 1, "66% H 1s"], [11.5, 40.5, 1, "54% H 1s, 31% Ti 3d"], [15.1, 84.1, 4, "97% F 2p"], [15.4, 81.4, 4, "90% F 2p"], [15.8, 87.2, 2, "86% F 2p"], [16.2, 85.3, 2, "86% F 2p"], [35.9, 109.3, 4, "90% F 2s"], [44.6, 65.3, 2, "98% Ti 3p", "DFT's"], [45.9, 64.9, 4, "96% Ti 3p", "DFT's"], [70.6, 36.8, 2, "98% Ti 3s", "DFT's"], [673.5, 1012.9, 4, "100% F 1s", "DFT's"]], "BEB_cross_section_Å²": {"10 eV": 0.0199, "12 eV": 0.157, "15 eV": 0.561, "20 eV": 1.8, "30 eV": 3.67, "50 eV": 5.41, "70 eV": 6.11, "100 eV": 6.37, "200 eV": 5.65, "500 eV": 3.66, "1000 eV": 2.31}, "its_peak": {"eV": 100, "Å²": 6.37}, "BEB_rate_coefficient_for_Maxwellian_electrons_m³_per_s": {"kT = 2 eV": 1e-16, "kT = 3 eV": 8.9e-16, "kT = 5 eV": 6.4e-15, "kT = 10 eV": 3.6e-14}, "agreement": "Its first level, at 9.46 eV, is within 1% of ωB97M-V's vertical ionisation energy. Its peak is 16% above that on Hartree–Fock's levels, and its rate at kT = 3 eV is 24% above theirs."}, "in_ωB97M-V": {"dipole_moment_D": 1.19, "mean_polarisability_Å³": 5.64}, "atoms_in_ωB97X-D3(BJ)_Å": "Ti 0.000 0.000 0.000; H 0.408 0.875 -1.430; F 1.371 -0.365 1.069; F -1.566 -0.835 -0.062", "run_times": ["ωB97X-D3(BJ) relaxations of a neutral species, with its vibrations, and its single points in four functionals and with spin–orbit coupling, and its ions at that structure, its Hartree–Fock orbitals and its dipole in small fields, in PySCF (4 atoms): 321 s on 4 vCPUs (AMD EPYC).", "ωB97X-D3(BJ) single points of a neutral and its cation, with the neutral's Hartree–Fock orbitals and G0W0 levels, in PySCF (4 atoms): 30 s on 4 vCPUs (Intel Xeon)."]}